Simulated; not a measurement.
{"film": "amorphous Nb₂O₅", "guest": "Mo", "charge": "0", "method": "Plane-wave PAW DFT in our DFT code, at Γ, in fixed periodic cells with one added atom of the guest. Many starts were proposed by a learned potential, and r²SCAN found every structure here, with a cutoff of 330 eV, coarse grids and a held total spin. Energies are single points at those structures, with a free spin and the program's search for lower electronic states, in r²SCAN, r²SCAN+rVV10 and PBEsol at 570 eV, and in HSE06 and DD-PBE0 at 510 eV. (The cutoffs are smooth, and the program's warnings quote their upper ends, 10% higher.) Another method may prefer another site, spin or path than r²SCAN's. DD-PBE0 is PBE0 with 1/ε∞ of exact exchange, here 0.21. A full shell with a wide gap was tested for a magnetic state only in r²SCAN. There is no spin–orbit coupling, and no thermal or zero-point term. A cell's highest filled and lowest empty Kohn–Sham levels are given where they lie at the guest, shifted for its images, which can put them outside the gap.", "cells": "The film is modelled by 6 periodic cells, with no surface, which were chosen from 8 for a low energy and a wide gap. First the learned potential PET-MAD-S 1.6 quenched them from the melt at a median rate of about 60 K/ps, with springs to keep hot anions from pairing. r²SCAN, in an earlier build of our DFT code, then aged each by keeping whichever of over 100 local disturbances lowered it, and r²SCAN+rVV10 relaxed it to zero stress. This record uses 2 of them.", "check_against_measurements": "This film and charge haven't been checked. In the method's main check, which it missed, singly charged ions' barriers in SiO₂ and As₂Se₃ were about a quarter too low. Six looser comparisons were from 56% too low to 31% too high, and four disputed or doubtful measurements were missed by factors of 2 to 9.", "known_errors": "Cells' barriers scatter by a median 21% of their mean. A missed chain leaves a barrier too high, and a missed site too low. Searched twice as hard from another seed, 11 barriers under 2.8 eV moved by a mean of 7% (37% at worst). Higher ones are usually too high: 11 moved by a mean of 12% (39% at worst), mostly downwards. The RPA, at r²SCAN's structures, differed from 113 full shells' barriers by a mean of 4%, and VASP's r²SCAN from 14 barriers by 1%. In cells four times as large, 9 barriers at charge +1 moved by a mean of 1.4%, and 3 other saddles weren't found again. Real films have rarer and deeper traps, and other defects, than a few small cells do.", "film_alone": {"atoms_in_a_cell": {"Nb": 30, "O": 75}, "density_g_per_cm3": 4.68, "r²SCAN_permittivity_at_Γ_as_a_median_of_three_cells": {"static": 28.26, "optical": 4.8}, "gap_at_Γ_eV": {"r²SCAN": 3.12, "r²SCAN+rVV10": 3.12, "PBEsol": 2.72, "HSE06": 4.12, "DD-PBE0": 4.53}}, "definitions": "A cell's barrier is the highest top on the lowest chain of hops found that takes the guest from its lowest site to a site at least 10 Å away, and counts from the lowest site. The search, in r²SCAN, pulled the guest from the low sites in many directions, ran elastic bands between some of them, converged the saddles that mattered, and relaxed to both sides of each. The other methods were run only at the first site and r²SCAN's one or two highest tops, so they can miss their own highest. It's that atom's own barrier, with no field and no other defect. The charge is the whole cell's, and the barrier has no correction for its images. The film's strain energy is that of its atoms as they stand, with the guest taken away, over the untouched film. Its lasting change compares the last site with the first, each emptied and relaxed. Two of the film's atoms count as bonded up to 0.33 Å over their covalent radii's sum, unless both are Si, Ge, B or P and they share two or more N, O or C neighbours. A bond is listed as broken or made only if their distance also changes by over 0.5 Å, and a metal's contacts with metals, Si or Ge aren't listed.", "this_charge's_mean_energy_over_the_stablest_at_mid-gap_eV": {"r²SCAN": 6.65, "HSE06": 7.84}, "methods_spread_percent_of_r²SCAN's": 7, "methods_agree_on_the_cells'_order": true, "rates": {"about": "log₁₀ of the rate a second of such a move, from each method's mean barrier, with an assumed prefactor of 10¹³ a second, no field, and the film and the charge unchanged. An error of 0.2 eV is 1.5 powers of ten at 400 °C.", "100 °C": {"r²SCAN": -22.7, "r²SCAN+rVV10": -22.7, "PBEsol": -25.2, "HSE06": -24.0, "DD-PBE0": -23.3, "r²SCAN's_slowest_and_fastest_cells": [-26.4, -19.0]}, "400 °C": {"r²SCAN": -6.8, "r²SCAN+rVV10": -6.8, "PBEsol": -8.2, "HSE06": -7.5, "DD-PBE0": -7.1, "r²SCAN's_slowest_and_fastest_cells": [-8.8, -4.7]}}, "by_cell": {"cell 1": {"search": "8 paths that a learned potential proposed, 190 pulls and 16 bands met 185 sites and 36 converged saddles, in 12,155 force calls, of which the last 5,725 gained little or nothing.", "r²SCAN": {"lowest_site": {"film's_bonds_changed": {"broken": {"Nb–O": 3}, "made": {"Nb–O": 1}}, "neighbours_Å": "O 2.04, O 2.07, O 2.07, O 2.08, O 2.13, O 2.17, Nb 2.55, Nb 2.64", "guest's_Bader_charge_e": 1.57, "cell's_moment_μB": 0, "highest_filled_level": {"over_the_film's_valence_edge_eV": 2.32, "share_on_the_guest": 0.33}, "film's_strain_energy_eV": 3.56, "atoms_within_3.6_Å_of_the_guest_xyz": "O -1.68 1.04 -0.51; O 0.52 1.91 0.63; O -0.86 -1.75 -0.69; O 0.79 0.63 -1.82; O 1.52 -1.37 0.57; O -1.09 -0.64 1.77; Nb 2.02 0.75 1.37; Nb -0.15 -2.31 1.27; Nb 2.38 -0.60 -1.19; Nb -1.25 2.77 0.33; O -1.55 1.77 2.31; O 3.33 0.60 -0.03; O 1.33 0.39 3.17; O 1.51 -1.81 -2.56; Nb -0.04 1.68 -3.11; O -3.38 -0.82 -0.72"}, "highest_top": {"distance_from_the_lowest_site_Å": 7.7, "film's_bonds_changed_since_then": {"broken": {"Nb–O": 2}, "made": {"Nb–O": 5}}, "neighbours_Å": "O 1.88, O 2.08, O 2.12, O 2.17, O 2.26, Nb 2.48", "guest's_Bader_charge_e": 1.39, "cell's_moment_μB": 0.0, "guest's_Hirshfeld_moment_μB": 0.08, "highest_filled_level": {"over_the_film's_valence_edge_eV": 2.09, "share_on_the_guest": 0.47}, "lowest_empty_level": {"over_the_film's_valence_edge_eV": 3.03, "share_on_the_guest": 0.35}, "film's_strain_energy_eV": 4.37, "atoms_within_3.6_Å_of_the_guest_xyz": "O -0.87 0.59 1.56; O 1.35 0.39 -1.53; O -1.97 -0.50 -0.60; O 1.97 -0.59 0.67; O -0.14 -2.25 0.07; Nb -1.34 -1.37 1.58; Nb -1.15 2.40 0.60; Nb 1.59 2.43 -0.87; Nb 2.86 -0.98 -1.06; O 0.00 -1.75 2.79; O -2.05 2.54 -1.13; O 0.45 2.78 2.10; O -3.05 1.49 0.92; O 0.18 3.50 -0.33; O 1.57 0.27 3.15; O 2.85 2.07 0.52"}, "hops": [{"top_eV": 2.11, "top_is": "the highest point of a pull or a band, as no saddle converged", "neighbours_at_the_top_Å": "O 1.97, O 2.04, O 2.10, O 2.15, O 2.25, Nb 2.49, O 2.78", "next_site_eV": 1.51, "neighbours_there_Å": "O 2.06, O 2.08, O 2.13, O 2.13, O 2.15, O 2.37", "guest_moves_Å": 3.4, "film's_largest_move_Å": 0.9, "lesser_sites_passed": 10}, {"top_eV": 2.55, "top_is": "the highest point of a pull or a band, as no saddle converged", "neighbours_at_the_top_Å": "O 2.06, O 2.06, O 2.07, O 2.10, O 2.17, O 2.77", "next_site_eV": 2.08, "neighbours_there_Å": "O 2.05, O 2.09, O 2.11, O 2.12, O 2.18, Nb 2.55, O 2.77", "guest_moves_Å": 0.9, "film's_largest_move_Å": 0.5}, {"top_eV": 2.63, "neighbours_at_the_top_Å": "O 2.01, O 2.03, O 2.05, O 2.09, O 2.33, Nb 2.57", "next_site_eV": 0.63, "neighbours_there_Å": "O 2.03, O 2.04, O 2.14, O 2.16, O 2.16, O 2.54, Nb 2.60", "guest_moves_Å": 3.5, "film's_largest_move_Å": 0.6, "lesser_sites_passed": 3}, {"top_eV": 2.47, "neighbours_at_the_top_Å": "O 1.92, O 1.96, O 1.98, O 2.18, O 2.58", "next_site_eV": 1.35, "neighbours_there_Å": "O 2.02, O 2.16, O 2.19, O 2.19, O 2.27, O 2.44, Nb 2.52, Nb 2.60", "guest_moves_Å": 3.2, "film's_largest_move_Å": 1.0, "lesser_sites_passed": 4}, {"top_eV": 2.92, "neighbours_at_the_top_Å": "O 1.88, O 2.08, O 2.12, O 2.17, O 2.26, Nb 2.48", "next_site_eV": 1.28, "neighbours_there_Å": "O 2.04, O 2.07, O 2.09, O 2.10, O 2.13, O 2.23, Nb 2.61", "guest_moves_Å": 2.7, "film's_largest_move_Å": 1.2, "lesser_sites_passed": 2}, {"top_eV": 2.68, "neighbours_at_the_top_Å": "O 1.97, O 1.99, O 2.00, O 2.13, O 2.56", "next_site_eV": 1.3, "neighbours_there_Å": "O 1.93, O 2.04, O 2.09, O 2.10, O 2.11, O 2.20, Nb 2.59", "guest_moves_Å": 2.7, "film's_largest_move_Å": 0.5, "lesser_sites_passed": 5}], "film's_bonds_changed_at_the_end": {"broken": {"Nb–O": 1}, "made": {"Nb–O": 3}}, "lasting_change_in_the_film_eV": 0.0}}, "cell 2": {"search": "8 paths that a learned potential proposed, 269 pulls and 10 bands met 271 sites and 33 converged saddles, in 16,379 force calls, of which the last 4,181 gained little or nothing.", "r²SCAN": {"first_site": {"film's_bonds_changed": {"made": {"Nb–O": 1}}, "neighbours_Å": "O 2.02, O 2.05, O 2.07, O 2.08, O 2.13, Nb 2.54, Nb 2.62", "guest's_Bader_charge_e": 1.46, "cell's_moment_μB": 0, "highest_filled_level": {"over_the_film's_valence_edge_eV": 2.46, "share_on_the_guest": 0.37}, "film's_strain_energy_eV": 3.03, "atoms_within_3.6_Å_of_the_guest_xyz": "O -0.45 1.78 -0.83; O -2.03 0.03 0.27; O 1.98 0.07 -0.62; O 1.10 0.31 1.73; O -0.25 -0.50 -2.06; Nb -1.44 -1.68 1.25; Nb 1.08 -1.91 -1.43; O 1.08 -2.81 0.47; Nb -0.49 1.26 -2.93; O -0.27 -1.78 2.75; Nb 2.99 0.79 1.25; O -1.88 0.39 2.76; Nb 0.01 0.39 3.41; O 1.58 1.19 -2.96"}, "highest_top": {"distance_from_the_lowest_site_Å": 1.2, "film's_bonds_changed_since_then": {"broken": {"Nb–O": 6}}, "neighbours_Å": "O 2.00, O 2.07, O 2.08, O 2.17, Nb 2.43, Nb 2.60, O 2.67", "guest's_Bader_charge_e": 1.4, "cell's_moment_μB": 0, "highest_filled_level": {"over_the_film's_valence_edge_eV": 2.58, "share_on_the_guest": 0.44}, "film's_strain_energy_eV": 2.98, "atoms_within_3.6_Å_of_the_guest_xyz": "O -1.24 1.31 0.87; O 1.73 0.55 0.99; O -1.81 -0.24 -0.99; O -0.10 -1.69 1.36; Nb -1.66 -1.77 0.13; Nb 0.36 1.08 2.33; O 0.03 2.03 -1.73; O 1.59 -2.29 -0.67; O 2.42 0.23 -1.65; O -2.78 -0.72 1.31; O 0.13 -0.50 -3.13; Nb -3.12 1.00 0.34; Nb 1.70 -1.51 -2.48; O -0.74 -0.15 3.36; O -1.07 -3.22 -0.97"}, "hops": [{"top_eV": 2.37, "neighbours_at_the_top_Å": "O 2.00, O 2.07, O 2.08, O 2.17, Nb 2.43, Nb 2.60, O 2.67", "next_site_eV": 1.41, "neighbours_there_Å": "O 2.05, O 2.05, O 2.05, O 2.16, O 2.27, Nb 2.43", "guest_moves_Å": 1.5, "film's_largest_move_Å": 2.0, "lesser_sites_passed": 1}, {"top_eV": 2.2, "top_is": "the highest point of a pull or a band, as no saddle converged", "neighbours_at_the_top_Å": "O 2.06, O 2.07, O 2.08, O 2.17, O 2.26, Nb 2.52", "next_site_eV": 1.08, "neighbours_there_Å": "O 1.99, O 2.03, O 2.03, O 2.12, O 2.15, O 2.49, Nb 2.54", "guest_moves_Å": 2.0, "film's_largest_move_Å": 2.5, "lesser_sites_passed": 2}, {"top_eV": 2.25, "neighbours_at_the_top_Å": "O 1.99, O 2.06, O 2.07, O 2.07, Nb 2.44, O 2.67", "next_site_eV": 1.05, "neighbours_there_Å": "O 2.05, O 2.07, O 2.08, O 2.10, O 2.16, O 2.17, Nb 2.52, Nb 2.60", "guest_moves_Å": 3.2, "film's_largest_move_Å": 1.4, "lesser_sites_passed": 5}, {"top_eV": 1.79, "top_is": "the highest point of a pull or a band, as no saddle converged", "neighbours_at_the_top_Å": "O 2.00, O 2.05, O 2.15, O 2.16, O 2.21, O 2.28, Nb 2.60, Nb 2.69", "next_site_eV": 1.01, "neighbours_there_Å": "O 2.02, O 2.09, O 2.10, O 2.12, O 2.16, O 2.23, Nb 2.39", "guest_moves_Å": 1.3, "film's_largest_move_Å": 0.5}, {"top_eV": 2.03, "neighbours_at_the_top_Å": "O 1.95, O 2.06, O 2.07, O 2.24, Nb 2.38, O 2.45, O 2.73", "next_site_eV": 0.19, "neighbours_there_Å": "O 2.00, O 2.06, O 2.07, O 2.08, O 2.18, O 2.32, Nb 2.56", "guest_moves_Å": 2.2, "film's_largest_move_Å": 1.0, "lesser_sites_passed": 2}, {"top_eV": 1.68, "neighbours_at_the_top_Å": "O 1.89, O 1.91, O 2.09, O 2.29, Nb 2.54", "next_site_eV": 1.06, "neighbours_there_Å": "O 2.02, O 2.04, O 2.04, O 2.12, O 2.29, Nb 2.59", "guest_moves_Å": 2.5, "film's_largest_move_Å": 1.0, "lesser_sites_passed": 3}], "film's_bonds_changed_at_the_end": {"broken": {"Nb–O": 6}, "made": {"Nb–O": 4}}, "lasting_change_in_the_film_eV": -0.03}}}, "doubts": ["Some of these results are doubtful; see the notes after them."], "notes_on_the_results": {"doubts": ["At the highest top in cell 1, the state in HSE06 has a moment of about 2 μB, but the structure was found with 0."]}, "run_times": ["further relaxations at one charge, in r²SCAN at the searches' cutoff, in our DFT code, 2 runs (106 atoms): 1,240 to 1,978 s each on 16 vCPUs (AMD EPYC, Intel Xeon).", "a stretch of the search for hops, in r²SCAN at the searches' cutoff, in our DFT code, 4 runs (106 atoms): 4,933 to 7,306 s each on 16 vCPUs (AMD EPYC, Intel Xeon, Intel Xeon 6975P-C).", "searches for saddles and their ends with a learned potential, and not DFT, 4 runs (106 atoms): 311 to 915 s each on one shared H100.", "saddles from proposed paths, in r²SCAN at the searches' cutoff, in our DFT code, 2 runs (106 atoms): 5,108 to 12,032 s each on 16 vCPUs (Intel Xeon).", "bands that could complete a lower chain, in r²SCAN at the searches' cutoff, in our DFT code (106 atoms): 74 s on one H100.", "single points in r²SCAN, with the search for lower states, in our DFT code, 7 runs (105 to 106 atoms): 67 to 4,572 s each on 8 vCPUs (AMD EPYC, Intel Xeon).", "single points in r²SCAN, then r²SCAN+rVV10, then PBEsol, with the search for lower states, in our DFT code, 5 runs (106 atoms): 384 to 1,459 s each on 8 vCPUs (AMD EPYC, Intel Xeon).", "single points in HSE06, then DD-PBE0, with the search for lower states, in our DFT code, 5 runs (106 atoms): 35 to 61 s each on one H100.", "relaxations of the film with the guest taken out, in r²SCAN at the searches' cutoff, in our DFT code, 2 runs (105 atoms): 358 to 455 s each on 4 vCPUs (AMD EPYC).", "a stretch of the search for hops, in r²SCAN at the searches' cutoff, in our DFT code (106 atoms): 505 s on one H100."]}